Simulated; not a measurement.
{"formula": "Mn2CoGe", "space_group": "Imm2", "property": "dilute substitutional solute", "of": {"solute": "Sb"}, "method": {"name": "r²SCAN supercell, relaxed in a fixed cell and corrected for its strain", "program": "dft", "known_error": "In pure non-magnetic metals, plain r²SCAN missed 22 measured heats of solution by 0.13 eV on average and up to 0.5, 32 changes of volume by 0.6 Å³ and up to 3.8, with transition metals' the worst, and 18 bindings with a vacancy by 0.07 eV and up to 0.2, and all three heats at saturation were 0.3 to 0.7 eV too high; no compound was checked; no magnet was checked in this functional."}, "notes": ["One atom of Sb took the place of one of Ge or Mn or Co in an antiferromagnetic supercell of 64 atoms that repeats every 10.4 Å, and the atoms were relaxed in the fixed cell. Each of four unlike sites was calculated.", "An element's sites are numbered in the order in which the structure lists them.", "The remaining notes are on the crystal's structure and ground state.", "r²SCAN puts the magnetic metals Cr, Fe and Co too low in energy beside many of their compounds, so one that has been made can seem unstable, most of all where that element is among its competing phases.", "r²SCAN can give a metal moments that are too large, or that the real one lacks, and can choose the wrong order.", "r²SCAN's large moments on Mn made several metals' volumes over 5% too large in our tests."], "caution": "The crystal's structure or ground state is in some doubt; see the notes after the results.", "structure": {"cell": {"a": 3.331, "b": 3.972, "c": 7.922}, "sites": [["Mn", "2a", 0, 0, 0], ["Mn", "2b", 0, 0.5, 0.2505], ["Co", "2a", 0, 0, 0.5023], ["Ge", "2b", 0, 0.5, 0.7566]], "relaxed_in": "r²SCAN", "starting_structure": "a calculated one from the Materials Project"}, "values": {"replaces": "Ge", "heat_of_solution_from_its_element_eV": 0.65, "chemical_potential_of_the_replaced_atom_for_that_heat_from_its_element_eV": -0.23, "heat_of_solution_at_saturation_eV": 0.95, "change_of_volume_Å3_per_solute_atom": 8.7}, "ground_state": {"method": "r²SCAN", "program": "dft", "energy_above_hull_meV_per_atom": 92, "magnetic_order": "antiferromagnetic"}, "notes_on_the_results": {"notes": ["Its heat of solution on Ge is 0.65 eV, counted from rhombohedral Sb (space group R-3m). By these energies the host lies above a mixture of other phases, and so can't grow in equilibrium. The conditions that those would set stand in for its growth, with a chemical potential, counted from the element at 0 K, of −0.23 eV for Ge. The heat would be 1.81 eV on Mn1, 1.89 eV on Co and 2.68 eV on Mn2. At saturation the heat on Ge is 0.95 eV, with chemical potentials, counted from the elements at 0 K, of −0.30 eV for Sb and −0.23 eV for Ge, in equilibrium with solid Mn₂Co from our own calculations, solid Mn₅Ge₃ from the Materials Project, solid Co₂MnGe from the Materials Project and solid MnSb from the Materials Project. That heat depends on how stable solid Mn₂Co really is, for which only a predicted structure was used. The higher the heat at saturation, the less dissolves. The host lies 92 meV per atom above its competing phases of other formulas, and is taken as level with them for the chemical potentials, which is a convention: setting them by the host and some of those phases could move a heat by many times that much.", "With the Sb on Ge, relaxing moves the nearest atoms: 4 Co by 0.04 Å outwards on average; 8 Mn by 0.06 Å outwards on average. The Sb ends 0.03 Å off the site, and as nearest neighbours has 8 Mn at 2.67 to 2.80 Å and 4 Co at 2.67 to 2.80 Å. By the cell's stress and the host's bulk modulus, each atom of Sb would swell the crystal by 8.7 Å³, or 66% of a mean atom's volume. For the fixed cell's strain, 0.02 eV has been taken off its energy there. For a large misfit, larger cells changed the heats by up to 0.2 eV in our three tests, and may change them by more. The Sb itself has next to no moment. The cell has a net moment of 0.14 μB.", "On Mn1 the Sb would change the volume by +14.7 Å³, and has 4 Mn at 2.59 to 2.75 Å, 4 Co at 2.67 Å and 4 Ge at 2.90 to 3.02 Å. On Co it would change the volume by +18.4 Å³, and has 8 Mn at 2.61 to 2.75 Å and 4 Ge at 2.84 to 2.93 Å. On Mn2 it would change the volume by +15.0 Å³, and has 4 Mn at 2.65 to 2.85 Å, 4 Co at 2.66 to 2.80 Å and 4 Ge at 2.75 Å.", "No site between the atoms was calculated. Each cell was relaxed again after the Sb had been pushed 0.3 Å off its place, so that no symmetry could hold it. That gained no more than 0.02 eV. A lower form may still have been missed. Zero-point motion and the entropy of vibrations are left out.", "The remaining notes are on the crystal's structure and ground state.", "The crystal's relaxation began in space group F-43m with 4 atoms in the primitive cell, and didn't keep that symmetry.", "Against the structure on which the magnetic orders were first compared, the lowest one's relaxation strains the crystal by up to 28.0%."]}, "run_times": {"this_property": ["Choice of a supercell: 2 s on 16 vCPUs (AMD EPYC).", "r²SCAN single point (8 atoms, 1,536 k-points, spin-polarised): 16 s on 16 vCPUs (AMD EPYC).", "r²SCAN single point, 6 runs (spin-polarised): from 21 s (8 atoms, 1,536 k-points) to 6.5 min (64 atoms, 192 k-points) on 16 vCPUs (AMD EPYC), summing to 24 min.", "r²SCAN relaxation in a fixed cell, 12 runs (64 atoms, 16 k-points, spin-polarised): from 69 s (4 steps) to 3.4 min (5 steps) on 16 vCPUs (AMD EPYC), summing to 23 min.", "Together these used 13 vCPU-hours.", "Its runs, timed or not, include those on the perfect crystal, but not any shared ones behind its elements' energies and its competing phases."]}}